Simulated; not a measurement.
{"material": "amorphous SiO₂/largely crystalline HfO₂ with an oxide layer of Ra, at 3.6×10¹⁴ cations/cm²", "family": "thinner and thicker dipole layers between amorphous silica and largely crystalline hafnia", "design": {"dopant": "Ra", "codopant": null, "share": 50, "cations": 4}, "added_cations_1e14_per_cm2": {"Ra": 3.63}, "method": "Learned potentials made this structure. NEP89 quenched the two films, and PET-MAD relaxed them, and then, with every mass set to 25 u, melted the middle of the stack at 5000 K, held it at 3200 K for 4.5 ps, cooled it to 1400 K in 9 ps and then to 100 K, and relaxed it. r²SCAN at 500 eV (PAW, Γ point, dipole correction) then relaxed it for up to 12 steps, towards 0.12 eV/Å. Atoms tagged 0 stayed where the potentials put them, and those tagged 2 moved as one body. The undoped stacks' and crystalline oxides' values were calculated beforehand in the DFT code, with the same PAW files. A threshold shift is the vacuum step of a blank, which is the same stack with a layer of HfO₂, less this stack's. The blank's layer has as many cations as this one. What HSE06 adds to the blank is taken from a blank with eight. No cell was tested for whether bonds still join the silica to the hafnia.", "check_against_measurements": "At this dose the method failed its check. With La, Al and Y, mean shifts from the blank were 0.165 V off, where predicting no shift gives 0.166, though the three came out in the measured order. From the stack with no layer, which wasn't the check's zero, they were 0.05 V off. The measured values were interpolated or scaled from other doses, and the other elements and quantities are unchecked at this one. No measured shift was compared for Ra.", "limits": "There is no silicon channel, gate metal or fixed charge, and the layer was put at the interface by hand. The potentials have no explicit long-range electrostatics. PET-MAD's energies favour large dipoles more than r²SCAN's do, so it probably exaggerates differences between layers. The slab's free faces can set its gap. The melt's height is fixed by an assumed volume for each oxide, which the added thickness mostly repeats.", "note": "This is one small glass. Its step scatters from glass to glass by 0.6 to 1.2 V, depending on the layer, so only the mean of many is a prediction. A state's shares are as the DFT code divides it among the atoms, and another division would give other shares.", "zero_of_the_shifts": "The blank only adds HfO₂ to HfO₂, which should shift nothing, yet its vacuum step lies 0.21 ± 0.05 V from that of the stack with no layer, for an unknown cause. So the zero of these shifts is unsure by about that much, and those from the blank were mostly more negative than the measured ones.", "threshold_shift_of_all_cells_V": {"mean": -0.875, "standard_error": 0.082, "cells": 128, "mean_from_the_stack_with_no_layer": -0.662}, "r2SCAN": {"vacuum_step_hafnia_less_silica_eV": -2.809, "slab_gap_eV": 2.961, "highest_filled_state_shares": {"Si": 0.04, "O": 0.96, "Hf": 0.0, "Ra": 0.0}, "lowest_empty_state_shares": {"Si": 0.0, "O": 0.39, "Hf": 0.61, "Ra": 0.0}, "threshold_shift_V": 1.116, "largest_force_left_eV_per_angstrom": 0.117, "dopants": {"Ra": {"effective_coordination_number": 4.88, "oxygen_bond_angstrom": 2.794, "share_of_its_oxygens_on_Si": 0.6, "share_of_its_oxygens_on_Hf": 0.6}}, "Si_O_Si_bridges": 44, "oxygens_on_one_Si": 9, "O_O_bonds": 0}, "structure_from_the_learned_potentials": {"cell_angstrom": [10.5, 10.5, 28.0], "elements": "Si Si O O O Si O Si Si O O Si O O Si O O O O O O Si O O Si Si Si Si O O O Si O O O O Si O Si O O O O O Si O O O Si O O Si O Si O O Si O O O Si O Si O O O O O Si O Si O Hf O Hf O O O O O O O O O Hf Hf Hf Hf O O O O O O O Hf Hf Hf O O O O O Hf Hf O O O O Hf O Hf O O O Hf O Hf Hf O Hf O O Hf O O O O Hf Hf Hf O Hf O O O O O Hf O Hf O O O O Ra O Ra O Ra O Ra", "tags": "11010011101110000100101101000010011000100000001101111100010111110011101111111111112121212122211211222122222122221212212212121221212111212111122211111111", "positions_angstrom": [[0.671, 5.253, 10.554], [6.726, 8.165, 9.161], [6.332, 1.3, 5.036], [4.951, 5.426, 12.632], [5.314, 8.679, 8.244], [4.929, 1.329, 5.89], [4.841, 3.31, 10.894], [8.179, 4.394, 10.337], [2.075, 8.764, 14.644], [9.841, 3.925, 6.763], [6.815, 5.089, 10.863], [7.482, 1.723, 11.516], [0.474, 1.171, 10.638], [1.359, 10.039, 5.283], [8.41, 9.022, 7.23], [3.289, 8.158, 5.463], [5.456, 6.79, 6.259], [1.682, 5.453, 9.3], [3.045, 9.826, 7.476], [9.927, 9.384, 6.801], [4.203, 5.875, 10.193], [8.284, 3.799, 7.225], [1.037, 6.579, 11.455], [8.591, 0.525, 11.727], [10.483, 0.13, 5.928], [0.576, 0.866, 14.743], [7.74, 1.018, 5.81], [6.879, 6.454, 6.954], [4.402, 2.863, 5.97], [0.426, 1.409, 6.798], [1.886, 8.228, 13.12], [3.821, 6.833, 6.242], [3.861, 0.31, 5.2], [6.777, 1.973, 13.011], [9.544, 5.303, 10.467], [8.003, 7.577, 6.625], [0.567, 2.962, 7.189], [3.082, 6.84, 7.72], [10.21, 0.346, 11.763], [7.867, 2.301, 6.797], [8.279, 9.181, 8.822], [9.19, 0.723, 5.057], [6.716, 6.516, 8.573], [3.444, 5.372, 5.616], [4.472, 10.071, 8.249], [1.948, 3.514, 6.615], [8.371, 3.053, 11.245], [4.304, 0.136, 9.775], [2.856, 9.693, 5.845], [0.563, 3.539, 17.197], [6.278, 1.362, 10.529], [3.239, 5.7, 8.872], [6.557, 8.24, 10.715], [5.453, 1.111, 13.442], [8.104, 3.951, 8.817], [0.556, 2.949, 8.807], [3.469, 4.04, 6.565], [0.501, 8.688, 17.49], [7.447, 10.14, 6.592], [0.277, 0.98, 13.166], [5.193, 4.856, 11.142], [4.361, 1.067, 12.239], [1.341, 2.47, 10.176], [1.074, 3.792, 11.194], [3.98, 4.497, 8.07], [5.157, 0.792, 7.423], [2.89, 2.09, 10.159], [0.012, 9.24, 11.653], [4.512, 1.637, 10.639], [7.414, 4.981, 6.529], [0.47, 7.836, 12.34], [9.924, 7.251, 13.379], [7.582, 4.185, 18.786], [1.787, 1.811, 15.294], [7.452, 9.667, 18.75], [3.818, 3.75, 16.995], [9.176, 5.524, 18.889], [7.956, 3.189, 17.138], [6.197, 5.424, 17.958], [2.337, 9.003, 19.285], [1.084, 6.176, 18.075], [9.341, 8.592, 19.403], [2.352, 9.55, 22.955], [5.814, 3.338, 19.349], [2.35, 2.866, 21.43], [2.416, 2.299, 17.133], [5.85, 8.115, 21.435], [9.586, 7.138, 17.751], [4.1, 6.711, 20.949], [6.024, 0.442, 19.258], [9.352, 9.546, 22.96], [7.6, 9.233, 21.143], [2.35, 1.49, 22.902], [9.45, 3.069, 19.305], [5.719, 8.431, 19.286], [4.102, 0.2, 22.527], [2.374, 7.693, 17.602], [9.57, 2.032, 17.384], [2.351, 6.74, 22.905], [0.601, 9.233, 21.14], [0.604, 6.712, 20.948], [5.906, 7.125, 15.466], [0.6, 3.983, 21.137], [5.851, 2.867, 21.43], [7.602, 0.199, 22.528], [2.348, 4.298, 22.956], [7.599, 6.713, 20.949], [4.123, 8.851, 17.288], [4.1, 1.462, 20.946], [7.601, 5.45, 22.528], [0.603, 1.461, 20.944], [9.351, 2.866, 21.429], [2.086, 7.46, 15.614], [5.852, 4.294, 22.959], [7.698, 7.881, 17.626], [4.1, 5.45, 22.531], [7.602, 1.462, 20.945], [5.716, 7.342, 17.364], [0.602, 5.449, 22.528], [9.351, 6.737, 22.903], [0.4, 9.954, 19.033], [4.101, 3.984, 21.142], [1.011, 1.099, 18.049], [9.351, 8.116, 21.434], [3.856, 6.394, 18.068], [4.104, 9.236, 21.138], [9.351, 1.486, 22.898], [3.802, 0.859, 17.492], [2.352, 8.116, 21.433], [4.348, 10.063, 19.078], [0.602, 0.2, 22.526], [9.329, 6.42, 15.993], [4.276, 4.52, 18.731], [9.728, 1.278, 15.543], [5.85, 9.544, 22.964], [2.398, 3.539, 19.211], [9.352, 4.296, 22.957], [9.061, 0.368, 18.378], [4.857, 10.399, 15.872], [4.916, 1.72, 14.873], [0.508, 4.495, 18.993], [5.852, 1.484, 22.897], [7.602, 3.984, 21.14], [5.848, 6.735, 22.905], [0.854, 9.776, 15.011], [5.979, 4.466, 14.803], [5.893, 10.112, 13.96], [8.132, 8.669, 14.678], [3.456, 9.54, 14.712], [0.481, 5.139, 14.638], [6.526, 9.929, 16.845], [4.572, 8.232, 12.083]]}, "structure_after_r2SCAN": {"cell_angstrom": [10.5, 10.5, 28.0], "elements": "Si Si O O O Si O Si Si O O Si O O Si O O O O O O Si O O Si Si Si Si O O O Si O O O O Si O Si O O O O O Si O O O Si O O Si O Si O O Si O O O Si O Si O O O O O Si O Si O Hf O Hf O O O O O O O O O Hf Hf Hf Hf O O O O O O O Hf Hf Hf O O O O O Hf Hf O O O O Hf O Hf O O O Hf O Hf Hf O Hf O O Hf O O O O Hf Hf Hf O Hf O O O O O Hf O Hf O O O O Ra O Ra O Ra O Ra", "tags": "11010011101110000100101101000010011000100000001101111100010111110011101111111111112121212122211211222122222122221212212212121221212111212111122211111111", "positions_angstrom": [[0.582, 5.247, 10.468], [6.717, 8.157, 9.176], [6.332, 1.3, 5.036], [4.858, 5.463, 12.638], [5.314, 8.679, 8.244], [4.929, 1.329, 5.89], [4.628, 3.364, 10.942], [8.068, 4.397, 10.335], [1.68, 8.66, 14.591], [9.841, 3.925, 6.763], [6.679, 5.069, 10.796], [7.314, 1.748, 11.506], [0.35, 1.182, 10.639], [1.359, 10.039, 5.283], [8.41, 9.022, 7.23], [3.289, 8.158, 5.463], [5.456, 6.79, 6.259], [1.619, 5.395, 9.222], [3.045, 9.826, 7.476], [9.927, 9.384, 6.801], [4.097, 5.912, 10.187], [8.284, 3.799, 7.225], [0.914, 6.636, 11.266], [8.388, 0.519, 11.581], [10.483, 0.13, 5.928], [0.164, 0.723, 14.7], [7.74, 1.018, 5.81], [6.879, 6.454, 6.954], [4.402, 2.863, 5.97], [0.426, 1.409, 6.798], [1.58, 8.162, 13.061], [3.821, 6.833, 6.242], [3.861, 0.31, 5.2], [6.601, 1.863, 13.018], [9.448, 5.284, 10.457], [8.003, 7.577, 6.625], [0.567, 2.962, 7.189], [3.082, 6.84, 7.72], [9.994, 0.314, 11.67], [7.867, 2.301, 6.797], [8.279, 9.181, 8.822], [9.19, 0.723, 5.057], [6.716, 6.516, 8.573], [3.444, 5.372, 5.616], [4.472, 10.071, 8.249], [1.948, 3.514, 6.615], [8.224, 3.087, 11.312], [4.238, 0.129, 9.764], [2.856, 9.693, 5.845], [0.073, 3.368, 17.137], [6.128, 1.505, 10.468], [3.186, 5.68, 8.852], [6.466, 8.234, 10.72], [5.248, 1.028, 13.424], [8.104, 3.951, 8.817], [0.556, 2.949, 8.807], [3.469, 4.04, 6.565], [0.019, 8.531, 17.426], [7.447, 10.14, 6.592], [-0.023, 0.896, 13.12], [5.069, 4.898, 11.156], [4.206, 1.038, 12.187], [1.246, 2.463, 10.196], [0.989, 3.812, 11.183], [3.98, 4.497, 8.07], [5.157, 0.792, 7.423], [2.782, 2.049, 10.134], [-0.208, 9.214, 11.528], [4.389, 1.682, 10.624], [7.414, 4.981, 6.529], [0.22, 7.791, 12.192], [9.642, 7.128, 13.144], [7.084, 4.01, 18.708], [1.376, 1.658, 15.272], [6.973, 9.479, 18.675], [3.335, 3.601, 16.934], [8.676, 5.348, 18.764], [7.446, 2.996, 17.078], [5.694, 5.25, 17.9], [1.845, 8.828, 19.248], [0.596, 6.023, 18.023], [8.852, 8.431, 19.358], [1.85, 9.423, 22.903], [5.318, 3.179, 19.309], [1.848, 2.738, 21.377], [1.937, 2.138, 17.112], [5.348, 7.987, 21.383], [9.106, 6.963, 17.616], [3.598, 6.584, 20.897], [5.544, 0.261, 19.214], [8.85, 9.419, 22.908], [7.098, 9.106, 21.09], [1.848, 1.362, 22.85], [8.95, 2.907, 19.254], [5.226, 8.271, 19.258], [3.6, 0.073, 22.474], [1.895, 7.537, 17.536], [9.084, 1.871, 17.31], [1.849, 6.613, 22.852], [0.098, 9.106, 21.087], [0.101, 6.585, 20.896], [5.402, 6.946, 15.444], [0.098, 3.856, 21.084], [5.348, 2.739, 21.377], [7.1, 0.072, 22.476], [1.846, 4.171, 22.904], [7.097, 6.586, 20.896], [3.631, 8.709, 17.24], [3.597, 1.335, 20.893], [7.099, 5.322, 22.476], [0.101, 1.334, 20.892], [8.849, 2.738, 21.377], [1.665, 7.343, 15.55], [5.35, 4.167, 22.906], [7.225, 7.665, 17.603], [3.598, 5.322, 22.478], [7.1, 1.334, 20.893], [5.233, 7.205, 17.303], [0.099, 5.322, 22.475], [8.849, 6.609, 22.85], [-0.101, 9.778, 18.955], [3.599, 3.857, 21.089], [0.532, 0.932, 18.011], [8.849, 7.988, 21.381], [3.363, 6.239, 18.021], [3.602, 9.109, 21.086], [8.849, 1.358, 22.846], [3.358, 0.733, 17.436], [1.85, 7.989, 21.38], [3.864, 9.903, 18.998], [0.1, 0.073, 22.473], [8.94, 6.274, 15.856], [3.801, 4.373, 18.648], [9.309, 1.132, 15.486], [5.348, 9.416, 22.911], [1.908, 3.383, 19.167], [8.849, 4.169, 22.904], [8.572, 0.206, 18.312], [4.451, 10.297, 15.799], [4.645, 1.624, 14.833], [0.009, 4.335, 18.9], [5.35, 1.357, 22.844], [7.099, 3.857, 21.087], [5.346, 6.608, 22.852], [0.423, 9.631, 14.953], [5.503, 4.299, 14.859], [5.547, 10.007, 13.93], [7.586, 8.257, 14.353], [3.038, 9.476, 14.694], [0.221, 5.108, 14.451], [6.032, 9.675, 16.826], [4.162, 8.42, 11.738]]}, "run_times": ["melt and quench of 2 cells with the learned potential PET-MAD, 64 runs (152 atoms): 1,861 to 4,522 s each on 4 vCPUs (AMD EPYC, Intel Xeon).", "r²SCAN relaxation, 128 runs (152 atoms): 225 to 1,373 s each on 16 vCPUs (AMD EPYC, Intel Xeon).", "HSE06 single point, 4 runs (152 atoms): 377 to 443 s each on 16 vCPUs (AMD EPYC)."]}